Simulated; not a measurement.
{"formula": "Ti2Pt3Al", "space_group": "Cmmm", "property": "orbital make-up of the electronic states", "method": {"name": "r²SCAN, with Löwdin's projections of the states", "program": "our DFT code", "known_error": "In our tests on 61 crystals, our DFT code and VASP agreed within 0.05 eV on a centre and 1 point on a share nine times in ten, but another choice of orbitals often changes a share by 10 to 60% of itself, and typically moves a centre by 0.1 eV, or by 0.3 for an early metal's d and 0.7 for a metal's p."}, "notes": ["Our DFT code projects the states on free atoms' orbitals, made orthogonal by Löwdin's method, and our own script averages over energy, so counts and shares are approximate.", "A shell's centre is the mean energy of the middle 80% of its filled states, over all its element's atoms, and its marks are the means around their 10% and 90% points. Its count includes its share of the bonds, so a formally empty shell has one too.", "Energies are from the Fermi level, and states are counted down to −12 eV, or −17 for Ti 3d and Al 3p. A shell may have gaps between its marks, so its centre is a mean and needn't be a level. Weight in a distant band can pull a mark far out, and the centre too.", "Densities of states are of both spins, and are converged to about 5%, except beside narrow peaks and in dips. Those at the Fermi level are averaged over about 0.1 eV, so beside a steep edge they take in its tail.", "The rest of the states lies in shells that aren't named, such as most elements' outer s, or in no orbital, as between the atoms. Most metals' empty p shells aren't projected on, so their neighbours' counts and shares take in part of that weight.", "These states are calculated without spin–orbit coupling, which would split Pt 5d.", "The remaining notes are on the crystal's structure and ground state.", "r²SCAN can give a metal moments that are too large, or that the real one lacks, and can choose the wrong order."], "caution": "The crystal's structure or ground state is in some doubt; see the notes after the results.", "values": {"filled_shells": {"Ti 3d": {"electrons_per_atom": 2.9, "centre_eV": -2.47, "lower_mark_eV": -5.8, "upper_mark_eV": -0.3}, "Pt 5d": {"electrons_per_atom": 8.9, "centre_eV": -4.5, "lower_mark_eV": -6.3, "upper_mark_eV": -2.6}, "Al 3p": {"electrons_per_atom": 2.4, "centre_eV": -4.95, "lower_mark_eV": -8.4, "upper_mark_eV": -1.2}}, "states_at_the_fermi_level_per_eV_per_atom": 0.68, "mean_states_per_eV_per_atom_in_ranges_from_the_fermi_level": {"−1.5 to 0 eV": 0.48, "−0.3 to 0 eV": 0.56, "0 to 0.3 eV": 0.76, "0 to 1.5 eV": 1.02}, "shares_at_the_fermi_level_percent": {"Ti 3d": 55, "Pt 5d": 30, "Al 3p": 5, "the rest": 9}, "states_at_the_fermi_level_per_eV_per_atom_of_its_element": {"Ti 3d": 1.13, "Pt 5d": 0.41, "Al 3p": 0.21}}, "structure": {"cell": {"a": 4.032, "b": 12.127, "c": 7.415}, "sites": [["Ti", "2a", 0, 0, 0], ["Ti", "2d", 0, 0, 0.5], ["Ti", "4i", 0, 0.334, 0], ["Pt", "4l", 0, 0.5, 0.2584], ["Pt", "8n", 0, 0.166, 0.2643], ["Al", "4j", 0, 0.332, 0.5]], "relaxed_in": "r²SCAN", "starting_structure": "a calculated one from the Alexandria database"}, "ground_state": {"method": "r²SCAN", "program": "our DFT code", "energy_above_hull_meV_per_atom": 41, "magnetic_order": "ferromagnetic", "kind_of_order_is_decided_in_this_method": false}, "notes_on_the_results": {"notes": ["Within 1.5 eV of the Fermi level the density of states, per eV and atom and averaged over about 0.1 eV, is highest (1.16) at +0.55 eV. Within 1.5 eV of the Fermi level it is lowest (0.35) at −0.55 eV.", "The remaining notes are on the crystal's structure and ground state.", "The magnetic order is undecided, since the lowest states are too close to rank with confidence."]}, "run_times": {"this_property": ["Our DFT code, r²SCAN single point with density of states (12 atoms, 405 k-points, 2,601-point k-mesh for the density of states, spin-polarised): 1.9 min on 16 vCPUs (AMD EPYC)."]}}